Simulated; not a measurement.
{"formula": "Ba2HoTaO6", "space_group": "Fm-3m", "property": "band gap", "method": {"name": "HSE06, without phonons or spin–orbit coupling, but for the values that name the coupling", "program": "our DFT code"}, "notes": ["Real 4f levels can lie within the gap, and absorb light below it.", "The remaining notes are on the crystal's structure and ground state.", "Ho is calculated as trivalent, with its 4f electrons held in the core, so their moment and levels are left out. Its PAW file is pslibrary's, regenerated with an added f projector that was set by agreement with VASP.", "The ground state's values with spin–orbit coupling are our DFT code's without it, plus the changes that VASP finds in r²SCAN, since our DFT code can't add it with our PAW files that hold 4f electrons in the core."], "caution": "The crystal's structure or ground state is in some doubt; see the notes after the results.", "structure": {"cell": {"a": 8.438}, "sites": [["Ba", "8c", 0.25, 0.25, 0.25], ["Ho", "4a", 0, 0, 0], ["Ta", "4b", 0.5, 0.5, 0.5], ["O", "24e", 0.2637, 0, 0]], "relaxed_in": "r²SCAN", "starting_structure": "a calculated one from the Materials Project"}, "values": {"band_gap_eV": 4.98, "gap_type": "direct", "valence_top_at": "Γ", "conduction_bottom_at": "Γ", "least_direct_gap_eV": 4.98, "band_gap_with_spin_orbit_eV": 4.87, "least_direct_gap_with_spin_orbit_eV": 4.87}, "ground_state": {"method": "r²SCAN", "program": "our DFT code", "energy_above_hull_meV_per_atom": 0, "band_gap_eV": 4.01, "band_gap_with_spin_orbit_eV": 3.9, "magnetic_order_without_4f_moments": "none"}, "notes_on_the_results": {"notes": ["The gap with spin–orbit coupling is HSE06's, less the 0.11 eV that the coupling takes from the gap in VASP's r²SCAN on this structure. That is only an estimate, and may be too wide, since VASP's band edges weren't searched for. The least direct gap with it is estimated in the same way. The coupling can't be added in our DFT code, since our PAW files with 4f electrons in the core are only scalar-relativistic.", "The remaining notes are on the crystal's structure and ground state.", "The ground state's band edges weren't searched for again with spin–orbit coupling, so its gap with that may be too wide."], "on_the_method": {"known_error": "In our tests on 35 oxides of early transition metals to which it gave over 4 eV, HSE06's gap was always wider than the measured one, mostly an edge of absorption, by 1.0 eV on average."}}, "run_times": {"this_property": ["Our DFT code, HSE06 single point (10 atoms, 4×4×4 k-mesh): 17 s on 16 vCPUs (AMD EPYC)."]}}